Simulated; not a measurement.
{"formula": "AgAl3As2Se2", "space_group": "P-4m2", "property": "Pockels effect", "method": {"name": "r²SCAN perturbation theory for χ⁽²⁾, the Raman tensors, the Born charges and the vibrations at Γ, in a clamped cell at 0 K and at low optical frequency", "program": "The DFT code, with our own scripts for combining those by Veithen, Gonze and Ghosez's formula", "known_error": "In our tests on ten bulk crystals with gaps over 1.5 eV in r²SCAN, a main entry was typically 16% from the measured one and 0.6 to 1.3 times it, but three or four times off against films of AlN and GaN, and other entries were rougher."}, "notes": ["r is in Voigt's notation, with x, y and z along a, b and c. Symmetry gives the entries that aren't listed, and all change sign in the inverted crystal.", "Each largest value is over all polarisations of the light and directions of the field. The field's sense, which isn't given, is the one that makes r positive, and its parts' signs follow that.", "A field E changes the refractive index n by −n³rE/2.", "The remaining notes are on the crystal's structure and ground state.", "r²SCAN puts Cu's and Ag's filled d levels too high, so such a compound's gap is typically 0.6 to 1.1 eV too narrow, and can close."], "values": {"largest_r_pm_per_V": 1.36, "largest_n3r_pm_per_V": 25.6, "largest_n3r_over_the_permittivity_along_the_field_pm_per_V": 2.75, "of_the_largest_r": {"light_polarised": "at θ = 49° from z and φ = 0° from x", "field": "at θ = 69° from z and φ = 0° from x", "electrons_part_pm_per_V": 1.18, "ions_part_pm_per_V": 0.18, "clamped_permittivity_along_the_field": 9.32, "vibrations_that_give_most": [{"frequency_cm-1": 137, "part_pm_per_V": 0.38, "kinetic_energy": "73% on Se and 22% on Ag"}, {"frequency_cm-1": 351, "part_pm_per_V": -0.32, "kinetic_energy": "73% on Al and 27% on As"}, {"frequency_cm-1": 38, "part_pm_per_V": 0.22, "kinetic_energy": "53% on Ag, 24% on Se and 13% on As"}]}, "r_pm_per_V": {"r51": -1.28, "r13": -0.86}, "electrons_parts_pm_per_V": {"r51": -1.04, "r13": -1.06}, "ions_parts_pm_per_V": {"r51": -0.24, "r13": 0.2}, "refractive_indices_for_light_polarised": {"across c": 2.649, "along c": 2.671}}, "structure": {"cell": {"a": 3.989, "c": 11.963}, "sites": [["Ag", "1a", 0, 0, 0], ["Al", "1d", 0, 0, 0.5], ["Al", "2f", 0.5, 0.5, 0.2622], ["As", "2g", 0, 0.5, 0.3806], ["Se", "2g", 0, 0.5, 0.8536]], "relaxed_in": "r²SCAN", "starting_structure": "a calculated one, made by putting other elements into a structure from the Materials Project or the Crystallography Open Database and relaxing it with the learned potential PET-OMat"}, "ground_state": {"method": "r²SCAN", "program": "dft", "energy_above_hull_meV_per_atom": 18, "magnetic_order": "none"}, "notes_on_the_results": {"notes": ["The electrons' response keeps r²SCAN's own gap, which is about 1.7 eV on its k-mesh, though a mesh can miss the band edges. The cell is clamped, as above its acoustic resonances, so the part that a piezoelectric strain adds is left out.", "The product n³r is largest for about the same light and field as r.", "The ratio of n³r to the clamped permittivity along the field is largest for about the same light and field as r."]}, "run_times": {"this_property": ["r²SCAN DFPT Raman tensors and χ⁽²⁾ with their ground state (8 atoms, 72 k-points, 576-point k-mesh for the density and further k-points of its own for the field's response): 4.9 min on 16 vCPUs (AMD EPYC).", "r²SCAN DFPT Γ-point phonons, permittivity and Born charges with their ground state (8 atoms, 100 k-points, further k-points of its own for the field's response): 30 s on 16 vCPUs (AMD EPYC).", "Together these used 87 vCPU-minutes."]}}